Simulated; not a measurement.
{"formula": "MoTeO6", "space_group": "R-3", "property": "spin–orbit splittings at the band edges", "method": {"name": "r²SCAN with spin–orbit coupling", "program": "dft", "known_error": "In our tests on 11 semiconductors with no atom heavier than tellurium, r²SCAN's split-off energies were typically 5% under the measured ones (in Carrier and Wei, arXiv:cond-mat/0403409), while its gaps are usually too narrow, and its spin splittings have had only one test against measurement (Sakano et al., arXiv:1205.3005)."}, "notes": ["The bands, and so the gap, were made self-consistent with spin–orbit coupling, with no atom moved.", "The crystal has an inversion, which with time reversal keeps every level twofold, so no band's spins are split.", "Coordinates of k are in the reciprocal axes of the conventional cell.", "The remaining notes are on the crystal's structure and ground state.", "The gap in r²SCAN is typically 20 to 30% too narrow, by our tests."], "values": {"r²SCAN_gap_without_the_coupling_eV": 1.99, "r²SCAN_gap_with_the_coupling_eV": 1.99, "valence_top_at": "Γ", "conduction_bottom_at": "near k = (0, 0.5, 0.98)", "valence_spin_splitting_meV": 0, "valence_spin_splitting_coefficient_α_eV_Å": 0, "conduction_spin_splitting_meV": 0, "conduction_spin_splitting_coefficient_α_eV_Å": 0}, "structure": {"cell": {"a": 5.05, "c": 13.12}, "sites": [["Mo", "3a", 0, 0, 0], ["Te", "3b", 0, 0, 0.5], ["O", "18f", -0.0002, 0.3927, 0.2506]], "relaxed_in": "r²SCAN", "starting_structure": "a calculated one from the Alexandria database"}, "ground_state": {"method": "r²SCAN", "program": "dft", "energy_above_hull_meV_per_atom": 56, "magnetic_order": "none"}, "notes_on_the_results": {"notes": ["Without the coupling, neither edge is a threefold level that lies clear of the other bands, so no split-off energy is given."]}, "run_times": {"this_property": ["r²SCAN+SOC single point with band energies (8 atoms, 98 k-points, with a search for the band edges over many further k-points): 9 s on 16 vCPUs (AMD EPYC)."]}}